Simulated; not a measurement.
{"formula": "LiZnSb", "space_group": "F-43m", "property": "Pockels effect", "method": {"name": "r²SCAN perturbation theory for χ⁽²⁾, the Raman tensors, the Born charges and the vibrations at Γ, in a clamped cell at 0 K and at low optical frequency", "program": "The DFT code, with our own scripts for combining those by Veithen, Gonze and Ghosez's formula", "known_error": "In our tests on three crystals whose gaps in r²SCAN are under 1.5 eV, CdSe's r was 0.9 times the measured one, GaAs's 1.4 times, and CuCl's had the wrong sign."}, "notes": ["r is in Voigt's notation, with x, y and z along a, b and c. Symmetry gives the entries that aren't listed, and all change sign in the inverted crystal.", "Each largest value is over all polarisations of the light and directions of the field. The field's sense, which isn't given, is the one that makes r positive, and its parts' signs follow that.", "A field E changes the refractive index n by −n³rE/2.", "A direction in square brackets is a lattice vector's.", "The values leave out spin–orbit coupling.", "The remaining notes are on the crystal's structure and ground state.", "The gap in r²SCAN is typically 20 to 30% too narrow, by our tests.", "With spin–orbit coupling a gap in r²SCAN is usually too narrow, so it needn't be nearer the real one than the gap without."], "caution": "The crystal's structure or ground state is in some doubt; see the notes after the results.", "values": {"largest_r_pm_per_V": 8.09, "largest_n3r_pm_per_V": 356, "largest_n3r_over_the_permittivity_along_the_field_pm_per_V": 19.6, "of_the_largest_r": {"light_polarised": "along [111]", "field": "along [111]", "electrons_part_pm_per_V": 6.55, "ions_part_pm_per_V": 1.54, "clamped_permittivity_along_the_field": 18.2, "vibrations_that_give_most": [{"frequency_cm-1": 291, "part_pm_per_V": 0.96, "kinetic_energy": "96% on Li"}, {"frequency_cm-1": 151, "part_pm_per_V": 0.58, "kinetic_energy": "66% on Zn and 34% on Sb"}]}, "r_pm_per_V": {"r41": 7.01}, "electrons_parts_pm_per_V": {"r41": 5.67}, "ions_parts_pm_per_V": {"r41": 1.34}, "refractive_index": 3.529}, "structure": {"cell": {"a": 6.344}, "sites": [["Li", "4a", 0, 0, 0], ["Zn", "4b", 0.5, 0.5, 0.5], ["Sb", "4c", 0.25, 0.25, 0.25]], "relaxed_in": "r²SCAN", "starting_structure": "a calculated one from the Materials Cloud three-dimensional crystals database, as copied in the data set Massive Atomic Diversity"}, "ground_state": {"method": "r²SCAN", "program": "dft", "energy_above_hull_meV_per_atom": 10, "magnetic_order": "none"}, "notes_on_the_results": {"notes": ["The electrons' response keeps r²SCAN's own gap, which is about 1.2 eV on its k-mesh, though a mesh can miss the band edges. The cell is clamped, as above its acoustic resonances, so the part that a piezoelectric strain adds is left out.", "The product n³r is largest for about the same light and field as r.", "The ratio of n³r to the clamped permittivity along the field is largest for about the same light and field as r.", "The remaining notes are on the crystal's structure and ground state.", "The crystal lies 10 meV per atom above another structure of this formula, one from Alexandria in space group F-43m too but with its atoms arranged differently.", "Another structure of this formula, one from the Materials Project in space group P6_3mc, lies 6 meV per atom below the crystal."]}, "run_times": {"this_property": ["r²SCAN DFPT Raman tensors and χ⁽²⁾ with their ground state (3 atoms, 5×5×5 k-mesh, 12×12×12 k-mesh for the density and further k-points of its own for the field's response): 36 s on 16 vCPUs (Intel Xeon).", "r²SCAN DFPT Γ-point phonons, permittivity and Born charges with their ground state (3 atoms, 7×7×7 k-mesh, 13×13×13 k-mesh for the density and further k-points of its own for the field's response): 19 s on 4 vCPUs (AMD EPYC 9R45).", "Together these used 11 vCPU-minutes."]}}